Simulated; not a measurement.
{"formula": "KLiFeCl5", "space_group": "C2/c", "property": "altermagnetism and spin splitting", "method": {"name": "r²SCAN+U+rVV10 (U = 2.5 eV on Fe)", "program": "dft", "known_error": "Its classing of a given order agreed with a second analysis for all 137 antiferromagnets in our tests, so it is as sure as the calculated order and structure."}, "notes": ["In the calculated order, spins are opposed in all of the Fe–Fe pairs at 5.29 Å and in none at 5.89 Å. The real crystal's pattern can be another.", "The remaining notes are on the crystal's structure and ground state.", "In our tests on five chlorides and bromides, the gap in r²SCAN with a U was up to 1.5 eV too narrow.", "r²SCAN+U+rVV10 can choose the wrong magnetic order, or give one to a crystal that really has none."], "values": {"is_altermagnet": false, "largest_spin_moment_within_a_sphere_μB": 3.9}, "structure": {"cell": {"a": 8.886, "b": 11.503, "c": 8.578, "beta": 110.11}, "sites": [["K", "4e", 0, 0.3299, 0.25], ["Li", "4a", 0, 0, 0], ["Fe", "4e", 0, 0.6756, 0.25], ["Cl", "4e", 0, 0.067, 0.25], ["Cl", "8f", 0.1265, 0.2144, 0.624], ["Cl", "8f", 0.1686, 0.434, 0.9447]], "relaxed_in": "r²SCAN+U+rVV10 (U = 2.5 eV on Fe)", "starting_structure": "a calculated one from the Alexandria database"}, "ground_state": {"method": "r²SCAN+U+rVV10", "program": "dft", "energy_above_hull_meV_per_atom": 51, "magnetic_order": "antiferromagnetic"}, "notes_on_the_results": {"notes": ["It isn't an altermagnet, since a translation takes one spin's atoms to the other's, which makes the two spins' bands the same at every k-point. None of the orders that were searched is one."]}}